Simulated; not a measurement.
{"formula": "Ca4Au3Sn", "space_group": "R-3m", "property": "orbital make-up of the electronic states", "method": {"name": "r²SCAN, with Löwdin's projections of the states", "program": "our DFT code", "known_error": "In our tests on 61 crystals, our DFT code and VASP agreed within 0.05 eV on a centre and 1 point on a share nine times in ten, but another choice of orbitals often changes a share by 10 to 60% of itself, and typically moves a centre by 0.1 eV, or by 0.3 for an early metal's d and 0.7 for a metal's p."}, "notes": ["Our DFT code projects the states on free atoms' orbitals, made orthogonal by Löwdin's method, and our own script averages over energy, so counts and shares are approximate.", "A shell's centre is the mean energy of the middle 80% of its filled states, over all its element's atoms, and its marks are the means around their 10% and 90% points. Its count includes its share of the bonds, so a formally empty shell has one too.", "Energies are from the Fermi level, and states are counted down to −12 eV, or −17 for Sn 5s and Sn 5p. A shell may have gaps between its marks, so its centre is a mean and needn't be a level. Weight in a distant band can pull a mark far out, and the centre too.", "Densities of states are of both spins, and are converged to about 5%, except beside narrow peaks and in dips. Those at the Fermi level are averaged over about 0.1 eV, so beside a steep edge they take in its tail.", "The empty d shell of Ca is projected on for the shares, and not for the counts.", "The d shell of Ca is wide enough to take in part of the neighbours' states, so its weight at the Fermi level can be too high.", "These states are calculated without spin–orbit coupling, which would split Au 5d and Sn 5p."], "caution": "Some of these results are doubtful; see the notes after them.", "values": {"filled_shells": {"Au 5d": {"electrons_per_atom": 9.8, "centre_eV": -4.67, "lower_mark_eV": -5.2, "upper_mark_eV": -4.1}, "Sn 5s": {"electrons_per_atom": 1.7, "centre_eV": -7.2, "lower_mark_eV": -8.0, "upper_mark_eV": -3.9}, "Sn 5p": {"electrons_per_atom": 4.1, "centre_eV": -1.69, "lower_mark_eV": -4.4, "upper_mark_eV": -0.8}}, "states_at_the_fermi_level_per_eV_per_atom": 0.35, "mean_states_per_eV_per_atom_in_ranges_from_the_fermi_level": {"−1.5 to 0 eV": 0.44, "−0.3 to 0 eV": 0.28, "0 to 0.3 eV": 0.47, "0 to 1.5 eV": 0.47}, "shares_at_the_fermi_level_percent": {"Ca 3d": 49, "Sn 5p": 7, "Au 5d": 4, "Sn 5s": 1, "the rest": 40}, "states_at_the_fermi_level_per_eV_per_atom_of_its_element": {"Ca 3d": 0.34, "Au 5d": 0.033, "Sn 5s": 0.03, "Sn 5p": 0.18}}, "structure": {"cell": {"a": 5.164, "c": 25.6}, "sites": [["Ca", "6c", 0, 0, 0.1212], ["Ca", "6c", 0, 0, 0.3722], ["Au", "3a", 0, 0, 0], ["Au", "6c", 0, 0, 0.25], ["Sn", "3b", 0, 0, 0.5]], "relaxed_in": "r²SCAN", "starting_structure": "a calculated one from the Alexandria database"}, "ground_state": {"method": "r²SCAN", "program": "our DFT code", "energy_above_hull_meV_per_atom": 22, "magnetic_order": "none"}, "notes_on_the_results": {"notes": ["Within 1.5 eV of the Fermi level the density of states, per eV and atom and averaged over about 0.1 eV, is highest (1.04) at −1.10 eV. It stays above half of that from −1.33 to −0.88 eV. Within 1.5 eV of the Fermi level it is lowest (0.17) at −0.50 eV.", "The rest of the states lies in shells that aren't named, such as most elements' outer s, or in no orbital, as between the atoms. At the Fermi level it is so large that the named shells are a poor description. Most metals' empty p shells aren't projected on, so their neighbours' counts and shares take in part of that weight."]}, "run_times": {"this_property": ["Our DFT code, r²SCAN single point with density of states, 2 runs (8 atoms, 8×8×8 k-mesh, 15×15×15 k-mesh for the density of states): 17 to 28 s each on 16 vCPUs (AMD EPYC).", "Of these, the runs added for the analysis of the shells (methods run: r²SCAN) used 7.5 vCPU-minutes.", "Of these, the runs added for the analysis of the Fermi level (methods run: r²SCAN) used 4.5 vCPU-minutes.", "A calculation may also rest on runs that weren't added for it."]}}